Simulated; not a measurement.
{"step": "Si2H6* → 2 SiH3*", "covered_by": "acac*, 5 in the cell, or 3.3 a nm²", "abbreviations": {"acac": "acetylacetonate, C5H7O2"}, "face": "NiSi₂(111)", "about": "Part of a network of reactions for the thermal atomic layer deposition of NiSi2 on itself. The slab was cut from the crystal at rev-vdW-DF2's lattice (a = 5.437 Å), and is 10.9 Å thick, with its lowest 50% of atoms held and Si outermost. In rev-vdW-DF2 it had the lowest surface energy of 18 endings of 9 low-index faces that aren't polar, each in its smallest cell, at chemical potentials midway between those of the film's equilibria with its two neighbouring solids. In rev-vdW-DF2's tests of this slab with Cl, CO and an adatom, a finer k-mesh than the energies' moved an energy of adsorption by up to 0.02 eV (2.5%), a wider cell (where the site was the same) by 0.009 eV (1.1%), and more held layers by 0.01 eV (1.2%), where the percentages are of those energies' mean size.", "method": "Plane-wave PAW DFT in our DFT code. rev-vdW-DF2 made the structures and vibrations, from starts that learned potentials proposed, and r²SCAN+rVV10, optB88-vdW and RPBE are single points on those structures. optB88-vdW is close kin to rev-vdW-DF2, so their agreement shows little. RPBE has no dispersion, so it binds large fragments too weakly, to the slab and to each other. A star marks what is adsorbed. Energies are electronic, with no zero-point energy unless they say so. PET-MAD ran with D3 dispersion. The slab is Ni48Si96, with its lowest 72 atoms held, in a cell of 1.54 nm² by 30 Å, with a dipole correction. Its k-mesh is 2×2 shifted for structures and 2×2 shifted for energies, which are extrapolated from a Gaussian smearing of 0.2 eV. Each energy had a search for lower electronic states. rev-vdW-DF2's also tested for a magnet, and the other methods have spin only where it found one. In a bond or a structure the slab's atoms are marked (s) and the layer's (l), and z is from the slab's highest atom under the layer alone. Atoms count as bonded within 1.22 times the sum of their covalent radii plus 0.1 Å, and hollows of different stacking aren't told apart. Wavenumbers are with the slab held still, so by the reduced mass the stretch of a bond to one of its atoms is too low, by up to about half where that atom is much the lighter. The layer is held still too, so the stretch of a heavy atom's bond to one of its light atoms can be several times too low. The layer's copies are spectators, and whatever the equation names is added to them. Every structure has that same count, which stay whole on the slab but are arranged anew, and its energy is taken against the layer alone, as its own search arranged it, which needn't be the lowest way. What is added can squeeze the spectators into the rest of a small cell, which can cost more than on a wide face at this coverage. Only a metal atom that is added, bare or in a complex, may bond to spectators, and not if one of its ligands is their like. Any other bond to one counts as another species, and so as another step. Whether such a layer would form, or last at a process's temperature, isn't tested here. Each reactant and product is at its lowest found, in a cell of its own with the whole layer. But Si2H6* was sought by landing the free molecule, so a lower form may lie behind a barrier. A path may pass through such a form, and the values still count from the given one.", "the_layer_alone_in_rev-vdW-DF2": {"copies_by_their_bonds": {"O to 1 Si (×2)": 3, "C to 1 Si; O to 1 Si (×2)": 1, "O to 1 Si": 1}}, "search": "The learned potential PET-MAD began 18 scans and 40 guesses with the bonds half made, tried tops in 112 further arrangements of the spectators, and refined the lowest. DFT tried 2 of its lowest paths, and a lower one may exist. Moves between sites, of the spectators too, are taken to be faster than the step.", "known_errors": ["Against 15 barriers of small molecules on Ru, Rh, Ir and NiAl, derived from measurements (three are those of functionals that match molecular beams, one of them RPBE), the mean absolute error was 0.41 eV (46% of the mean size) in rev-vdW-DF2, 0.50 (55%) in r²SCAN+rVV10, 0.35 (39%) in optB88-vdW and 0.16 (18%) in RPBE. On average rev-vdW-DF2 put the 7 from the gas 0.56 eV (77%) too low, the 5 splittings on the surface 0.29 eV (31%) too low and the 3 recombinations 0.28 eV (22%) too high. In rev-vdW-DF2, 29 differences between them of over 0.2 eV (0.87 on average) were 58% off, and 86% had the right sign. So rev-vdW-DF2 missed our pass mark (0.2 eV and 25%, with differences under 50% off and 85% right in sign). RPBE met it. Trends between faces are barely tested. No measured case had a halogen, a precursor or a large ligand, or was on Mo or a silicide.", "That check is of clean faces. Among spectators only two values were checked, water's binding among O on Ru and CO's barrier to burning among O on Rh (with 0.44 of a layer, against the measured 0.5), and the mean absolute error was 0.18 eV (20% of the mean size) in rev-vdW-DF2, 0.33 (37%) in r²SCAN+rVV10, 0.18 (21%) in optB88-vdW and 0.27 (30%) in RPBE. These are too few for a pass.", "A lower arrangement may exist. A fragment that is no step's reactant has seldom had such a start.", "Of 161 random states and tops on covered faces, a search twice as long from another seed found one lower by over 0.1 eV for 29 (18%), by 1.12 eV at most, and only a higher one for 25. It found one for 1 of the 2 that had none.", "In 14 random cases with no spin in the narrower cells, VASP's r²SCAN+rVV10 gave the saddles' heights over their two ends within 0.008 eV of this program's on average (1.0% of their mean size), and 0.04 eV at worst."], "outcome": "The top is a saddle that was converged on DFT's forces, with a negative curvature along its mode. DFT relaxations from its two sides gave the structures before and after it. Those could stop at 0.05 eV/Å, so either may be a shelf and no true minimum.", "top_above_the_reactants_eV": {"covered": {"rev-vdW-DF2": 1.31, "r²SCAN+rVV10": 1.39, "optB88-vdW": 1.39, "RPBE": 2.48, "range": "1.17 eV, 71% of their mean size (0.08 eV without RPBE)"}, "clean": {"rev-vdW-DF2": 0.83, "r²SCAN+rVV10": 0.86, "optB88-vdW": 0.92, "RPBE": 1.07}}, "top_above_the_free_molecule_eV": {"covered": {"rev-vdW-DF2": 1.01, "r²SCAN+rVV10": 1.1, "optB88-vdW": 0.94, "RPBE": 2.44, "range": "1.50 eV, 109% of their mean size (0.16 eV without RPBE)", "signs": "agree"}, "clean": {"rev-vdW-DF2": 0.47, "r²SCAN+rVV10": 0.51, "optB88-vdW": 0.49, "RPBE": 1.27}}, "top_above_the_products_eV": {"covered": {"rev-vdW-DF2": 2.06, "r²SCAN+rVV10": 2.22, "optB88-vdW": 2.01, "RPBE": 2.23, "range": "0.22 eV, 10% of their mean size (0.21 eV without RPBE)"}, "clean": {"rev-vdW-DF2": 1.88, "r²SCAN+rVV10": 2.14, "optB88-vdW": 1.95, "RPBE": 1.97}}, "reaction_energy_eV": {"covered": {"rev-vdW-DF2": -0.74, "r²SCAN+rVV10": -0.82, "optB88-vdW": -0.62, "RPBE": 0.25, "range": "1.07 eV, 176% of their mean size (0.20 eV without RPBE)", "signs": "differ, but only by RPBE's"}, "clean": {"rev-vdW-DF2": -1.05, "r²SCAN+rVV10": -1.28, "optB88-vdW": -1.03, "RPBE": -0.9}}, "rise_of_the_top_from_the_clean_face_eV": {"rev-vdW-DF2": 0.55, "r²SCAN+rVV10": 0.59, "optB88-vdW": 0.46, "RPBE": 1.18, "range": "0.72 eV, 104% of their mean size (0.13 eV without RPBE)", "signs": "agree"}, "rates": {"about": "By transition-state theory, at kT/h over the highest in free energy of the top and the two sides, with no tunnelling, diffusion or count of equivalent paths. Where two fragments meet, a constant is per site, and is to be multiplied by both coverages. The adsorbate's atoms vibrate harmonically on a rigid slab, with imaginary modes and those under 50 cm⁻¹ raised to that, which understates the entropy of what is loosely bound. They leave out the layer's own vibrations and the entropy of its arrangements.", "°C": [200, 300, 400], "forward": {"rev-vdW-DF2_zero_point_change_to_the_top_eV": -0.04, "rev-vdW-DF2_prefactor_over_the_top_at_300_°C_per_s": "2.8e+10", "log10_rate_constant_per_s": {"rev-vdW-DF2": [-3.1, -0.8, 0.8], "r²SCAN+rVV10": [-4.0, -1.5, 0.2], "optB88-vdW": [-4.0, -1.5, 0.3], "RPBE": [-15.5, -11.0, -7.9], "range": [12.4, 10.2, 8.7], "range_without_RPBE": [0.9, 0.7, 0.6]}}, "backward": {"rev-vdW-DF2_zero_point_change_to_the_top_eV": -0.06, "rev-vdW-DF2_prefactor_over_the_top_at_300_°C_per_s": "2.9e+12", "log10_rate_constant_per_s": {"rev-vdW-DF2": [-8.9, -5.1, -2.5], "r²SCAN+rVV10": [-10.6, -6.6, -3.7], "optB88-vdW": [-8.4, -4.7, -2.2], "RPBE": [-10.7, -6.6, -3.8], "range": [2.3, 1.9, 1.6], "range_without_RPBE": [2.2, 1.9, 1.5]}}, "from_the_gas": {"about": "Of an ideal gas that is trapped at every collision, and then either leaves or takes this step, on 15 sites a nm². It assumes a free way to where the path begins, which may be a ready hole in the layer, so the real chance may be orders of magnitude lower.", "collisions_per_site_and_s_at_10_Pa": [10000.0, 9300.0, 8600.0], "log10_chance_per_collision_if_the_way_in_is_free": {"rev-vdW-DF2": [-15.4, -13.4, -11.9], "r²SCAN+rVV10": [-16.3, -14.1, -12.6], "optB88-vdW": [-14.6, -12.7, -11.4], "RPBE": [-30.6, -25.9, -22.6], "range": [16.0, 13.2, 11.2], "range_without_RPBE": [1.7, 1.4, 1.2]}}}, "in_rev-vdW-DF2": {"apart": {"Si2H6*": "it lies clear of the slab", "SiH3*": "Si to 1 Si"}, "along_the_path": {"before": {"eV_against_the_top_on_the_structures_mesh": -0.8, "parting_Si1–Si5_Å": 2.36, "bonded": "no bond to the slab"}, "top": {"eV_against_the_top_on_the_structures_mesh": 0.0, "parting_Si1–Si5_Å": 2.69, "bonded": "Si to 1 Si"}, "after": {"eV_against_the_top_on_the_structures_mesh": -1.44, "parting_Si1–Si5_Å": 3.95, "bonded": "Si to 1 Si (×2)"}}, "at_the_top": {"bonds_to_the_slab_Å": {"Si1–Si(s)": [2.48]}, "own_bonds_Å": {"Si1–H2": 1.53, "Si1–H3": 1.5, "Si1–H4": 1.54, "Si1–Si5": 2.69, "Si5–H6": 1.53, "Si5–H7": 1.52, "Si5–H8": 1.5}, "bader_charge_e": -0.46, "bader_charges_e": {"Si1": 1.79, "H2": -0.66, "H3": -0.65, "H4": -0.64, "Si5": 1.68, "H6": -0.66, "H7": -0.66, "H8": -0.66}, "work_function_eV": {"the_layer_alone": 3.37, "with_it": 2.74}, "wavenumbers_cm-1": "195i 91 125 140 155 215 286 352 384 443 522 603 804 828 867 909 951 1040 1839 1914 1931 1983 2102 2120", "to_the_nearest_spectators_Å": ["H3–H(l) 2.15", "H8–C(l) 2.62", "Si5–H(l) 2.82"], "structure_Å": "Si1 0.00 0.00 2.43; H2 0.38 0.48 3.83; H3 -0.80 -1.24 2.68; H4 -1.10 1.07 2.28; Si5 2.41 -1.16 2.74; H6 2.10 -1.10 4.24; H7 3.01 -2.55 2.69; H8 3.61 -0.26 2.67; Si(s) -0.07 0.10 -0.05; H(l) -2.26 -1.23 4.26; C(l) 6.23 -0.40 2.63; H(l) 2.88 1.15 4.31"}}, "notes": ["Some of the clean face's values are from a cell of another width."], "run_times": ["a search for a fragment's layers with the learned potential PET-MAD (312 atoms): 13,655 s on 16 vCPUs (AMD EPYC).", "anneals by molecular dynamics, and relaxations with a learned potential, and not DFT (214 atoms): 129 s on one shared H100.", "relaxations with a learned potential, and not DFT (214 atoms): 2 s on one shared H100.", "rev-vdW-DF2 relaxation of a slab in our DFT code, 4 runs (214 atoms): 636 to 932 s each on 16 vCPUs (AMD EPYC).", "rev-vdW-DF2 single point on a slab in our DFT code, with a search for lower electronic states, 4 runs (214 to 222 atoms): 72 to 1,287 s each on 16 vCPUs (AMD EPYC).", "a search for a fragment's poses with the learned potential PET-MAD (152 atoms): 496 s on 16 vCPUs (AMD EPYC).", "a search for a step's saddles with the learned potential PET-MAD, 2 runs (152 to 222 atoms): 4,269 to 6,610 s each on 16 vCPUs (AMD EPYC).", "a search for a fragment's poses among spectators with the learned potential PET-MAD (222 atoms): 2,953 s on 16 vCPUs (AMD EPYC).", "rev-vdW-DF2 search for a saddle and its ends in our DFT code, with the learned potential PET-MAD choosing the steps (222 atoms): 2,505 s on 16 vCPUs (AMD EPYC).", "r²SCAN+rVV10 single point on a slab in our DFT code, with a search for lower electronic states, 2 runs (214 to 222 atoms): 272 to 387 s each on 16 vCPUs (AMD EPYC).", "optB88-vdW single point on a slab in our DFT code, with a search for lower electronic states, 2 runs (214 to 222 atoms): 85 to 234 s each on 16 vCPUs (AMD EPYC, Intel Xeon).", "RPBE single point on a slab in our DFT code, with a search for lower electronic states, 2 runs (214 to 222 atoms): 55 to 71 s each on 16 vCPUs (AMD EPYC).", "rev-vdW-DF2 force constants of an adsorbate by finite differences in our DFT code, 2 runs (222 atoms): 659 to 748 s each on 16 vCPUs (AMD EPYC)."]}